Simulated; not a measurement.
{"formula": "Na2BaOS", "space_group": "Cmcm", "property": "effective masses", "method": {"name": "r²SCAN without spin–orbit coupling or phonons, as the bare bands' conductivity masses, averaged over each edge's carriers at 300 K", "program": "The DFT code and BoltzTraP2 26.3.1", "known_error": "In our tests against HSE06 with spin–orbit coupling, r²SCAN's mean masses were 8% off for the electrons of 12 semiconductors and 13% off for the holes of nine, which were mostly too light."}, "notes": ["A carrier's mass is the harmonic mean over directions.", "The distance to the next band is the least at one k-point, among the states within 0.1 eV of the edge.", "Values are capped at 50 mₑ. A heavier mass is only rough, and the interpolation's noise can make it far too light.", "The remaining notes are on the crystal's structure and ground state.", "The gap in r²SCAN is typically 20 to 30% too narrow, by our tests."], "values": {"electron_mass_mₑ": 0.45, "electron_masses_by_direction_mₑ": {"along c": 0.36, "along a": 0.41, "along b": 0.71}, "electron_density_of_states_mass_mₑ": 0.44, "effective_density_of_conduction_states_at_300_K_per_cm3": 7.4e+18, "conduction_bottom_at": "Γ", "distance_to_the_next_conduction_band_eV": 0.58, "hole_mass_mₑ": 1.2, "hole_masses_by_direction_mₑ": {"along a": 0.45, "along c": 5.0, "along b": "over 50"}, "hole_density_of_states_mass_mₑ": 4.3, "effective_density_of_valence_states_at_300_K_per_cm3": 2.2e+20, "valence_top_at": "Γ", "distance_to_the_next_valence_band_eV": 0.0}, "structure": {"cell": {"a": 3.973, "b": 13.227, "c": 7.89}, "sites": [["Na", "8f", 0, 0.1652, 0.0572], ["Ba", "4c", 0, 0.4622, 0.25], ["O", "4a", 0, 0, 0], ["S", "4c", 0, 0.743, 0.25]], "relaxed_in": "r²SCAN", "starting_structure": "a calculated one from the Alexandria database"}, "ground_state": {"method": "r²SCAN", "program": "dft", "energy_above_hull_meV_per_atom": 57, "magnetic_order": "none"}, "notes_on_the_results": {"notes": ["Holes, whose edge lies at Γ: 0.45 mₑ along a, 4.99 along c and 340 along b, with a harmonic mean of 1.23. Their density-of-states mass, with all bands and valleys, is 4.25 mₑ. At the edge's own wavevector, the next band lies 0.22 eV lower. Among the states within 0.1 eV of the edge, that vertical distance falls to zero."]}, "run_times": {"this_property": ["r²SCAN single point with band energies, 3 runs (10 atoms, 48 k-points): from 7 s (bands at 1 k-point) to 25 s (bands at 66 k-points) on 4 vCPUs (Intel Xeon), summing to 45 s.", "r²SCAN single point with band energies, 4 runs (10 atoms, 48 k-points): from 7 s (bands at 247 k-points) to 13 s (bands at 320 k-points) on 16 vCPUs, summing to 41 s.", "BoltzTraP2, band interpolation and Boltzmann transport (10 atoms, 6 bands, 593 irreducible k-points): 35 s on 4 vCPUs (AMD EPYC).", "Together these used 16 vCPU-minutes."]}}